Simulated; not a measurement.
{"formula": "CuMnBr3", "space_group": "P2_1/m", "property": "relaxed structure and formation energy", "method": {"name": "r²SCAN+U+rVV10 (U = 1.7 eV on Mn)", "program": "dft", "known_error": "On oxides and halides with a U in our tests, it missed measured formation enthalpies by 0.03 eV per atom and volumes by 2% on average. Its competing phases and elements may have used any of our builds. Put on one zero, their energies agreed within 0.13 meV per atom in nine of ten, but about one magnetic run in fifty ended in another state."}, "notes": ["A learned potential took the relaxation's first steps, and DFT finished it. No distortion of lower symmetry was looked for, except any that an order of spins or orbitals brings, so the crystal may be unstable against one.", "The hull is built from a list of measured and predicted phases of these elements, in the same method. Most of those were relaxed by a learned potential and then loosely by DFT, which in a few left the potential's cell as it was.", "The energies of the metals with a U, and of O₂, F₂ and Cl₂, each have a shift that is fitted to measured formation enthalpies.", "A label such as Br1 counts that element's sites, in the structure's order.", "The formation energy is relative to fcc Cu, Mn's fitted energy and solid Br₂.", "Our list of phases has no other structure of this formula, so none was compared.", "r²SCAN binds monovalent Cu in halides too weakly against divalent Cu and the metal, by 0.3 to 0.5 eV for each Cu atom in our tests against measurement. So it makes the real CuCl, CuBr and CuI unstable, and halides with less Cu too stable.", "Its gap is called direct or indirect in the zone of the magnetic cell, which is twice as large as the crystal's primitive cell and folds its bands.", "In our tests on five chlorides and bromides, the gap in r²SCAN with a U was up to 1.5 eV too narrow.", "r²SCAN+U+rVV10 can choose the wrong magnetic order, or give one to a crystal that really has none."], "caution": "Some of these results are doubtful; see the notes after them.", "structure": {"cell": {"a": 6.693, "b": 3.891, "c": 9.446, "beta": 88.54}, "sites": [["Cu", "2e", -0.0829, 0.25, 0.0719], ["Mn", "2e", 0.5675, 0.25, 0.6702], ["Br", "2e", 0.2615, 0.25, 0.493], ["Br", "2e", 0.5693, 0.25, 0.1626], ["Br", "2e", 0.9243, 0.25, 0.8132]], "relaxed_in": "r²SCAN+U+rVV10 (U = 1.7 eV on Mn)", "before_relaxation": {"source": "a calculated one from the Alexandria database", "space_group": "P2_1/m", "cell": {"a": 6.605, "b": 3.969, "c": 11.053, "beta": 97.33}, "sites": [["Cu", "2e", 0.013, 0.25, 0.2231], ["Mn", "2e", 0.5406, 0.25, 0.6614], ["Br", "2e", 0.2629, 0.25, 0.4505], ["Br", "2e", 0.6572, 0.25, 0.2408], ["Br", "2e", 0.8328, 0.25, 0.8484]]}}, "values": {"formation_energy_eV_per_atom": -0.863, "energy_above_hull_meV_per_atom": 34, "band_gap_eV": 2.1, "gap_is_direct": true, "least_direct_gap_eV": 2.1, "density_g_per_cm3": 4.84, "volume_Å3_per_atom": 24.59, "magnetic_order": "antiferromagnetic", "kind_of_order_is_decided_in_this_method": true, "net_moment_μB_per_formula_unit": 0.0, "dimensions_of_bonding": 3, "is_polar": false, "nearest_neighbours_Å": {"Cu–Br": 2.44, "Mn–Br": 2.65}, "neighbours": {"Cu": "4 Br (1 at 2.44, 1 at 2.46 and 2 at 2.48 Å) and 2 Cu at 2.60 Å [CuBr₄ tetrahedron, angles 103 to 116°]", "Mn": "6 Br at 2.65 to 2.77 Å [MnBr₆ octahedron, angles 85 to 97°]", "Br1": "3 Mn (1 at 2.68 and 2 at 2.72 Å)", "Br2": "1 Cu at 2.46 Å and 2 Mn at 2.65 Å", "Br3": "3 Cu (1 at 2.44 and 2 at 2.48 Å) and 1 Mn at 2.77 Å"}, "shortest_distances_of_other_pairs_Å": {"Mn–Mn": 3.88}, "lowest_mixture_of_other_formulas": [{"formula": "MnBr2", "space_group": "P-3m1", "share_of_atoms": 0.6, "formation_energy_eV_per_atom": -1.259, "structure_is_from": "the Materials Project"}, {"formula": "Cu3Br4", "space_group": "P-43m", "share_of_atoms": 0.35, "formation_energy_eV_per_atom": -0.405, "structure_is_from": "OQMD"}, {"formula": "Cu", "share_of_atoms": 0.05}], "energy_above_that_mixture_meV_per_atom": 34}, "notes_on_the_results": {"notes": ["The crystal's relaxation moved far from the starting structure.", "Through its 4 Br, Cu shares edges with 2 Cu, and corners with 2 Cu (Cu–Br–Cu 103°) and 5 Mn. Through its 6 Br, Mn shares edges with 4 Mn, and corners with 5 Cu.", "The crystal's strongest bonds, judged by their lengths, formed layers before its relaxation, and now form a three-dimensional network. A bond that joins them, Cu–Br, has shortened from 4.16 to 2.44 Å.", "Occupations of the d shells' natural orbitals, out of 1 for each spin, with U = 1.7 eV on Mn: Mn, majority 1.00 × 5 and minority 0.10 × 2, 0.02 × 3."]}, "run_times": {"relaxation_and_ground_state": ["The learned potential PET-OMat, first guess at the structure, which DFT may not use (10 atoms): 7 s on 4 vCPUs (AMD EPYC).", "r²SCAN+U+rVV10 single point, 11 runs (spin-polarised): from 12 s (10 atoms, 24 k-points, light settings) to 40 s (20 atoms, 16 k-points, light settings) on 4 vCPUs (Intel Xeon), summing to 3.9 min.", "r²SCAN+U+rVV10 single point, 13 runs (spin-polarised): from 7 s (10 atoms, 72 k-points, light settings) to 34 s (20 atoms, 80 k-points) on 16 vCPUs, summing to 3.2 min.", "r²SCAN+U+rVV10 relaxation, 2 runs (10 atoms, 36 k-points, spin-polarised): 6 s (2 steps) and 67 s (20 steps) on 16 vCPUs.", "r²SCAN+U+rVV10 single point with band energies, 2 runs (20 atoms, 80 k-points, spin-polarised): 33 s (bands at 71 k-points) and 52 s (bands at 21 k-points) on 16 vCPUs (Intel Xeon).", "Together these used 1.8 vCPU-hours."]}}